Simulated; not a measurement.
{"formula": "Sr2MnIr3Ge4", "space_group": "P-4m2", "property": "orbital make-up of the electronic states", "method": {"name": "r²SCAN, with Löwdin's projections of the states", "program": "our DFT code", "known_error": "In our tests on 61 crystals, our DFT code and VASP agreed within 0.05 eV on a centre and 1 point on a share nine times in ten, but another choice of orbitals often changes a share by 10 to 60% of itself, and typically moves a centre by 0.1 eV, or by 0.3 for an early metal's d and 0.7 for a metal's p."}, "notes": ["Our DFT code projects the states on free atoms' orbitals, made orthogonal by Löwdin's method, and our own script averages over energy, so counts and shares are approximate.", "A shell's centre is the mean energy of the middle 80% of its filled states, over all its element's atoms, and its marks are the means around their 10% and 90% points. Its count includes its share of the bonds, so a formally empty shell has one too.", "Energies are from the Fermi level, and states are counted down to −12 eV, or −17 for Ge 4s and Ge 4p. A shell may have gaps between its marks, so its centre is a mean and needn't be a level. Weight in a distant band can pull a mark far out, and the centre too.", "Densities of states are of both spins, and are converged to about 5%, except beside narrow peaks and in dips. Those at the Fermi level are averaged over about 0.1 eV, so beside a steep edge they take in its tail.", "The rest of the states lies in shells that aren't named, such as most elements' outer s, or in no orbital, as between the atoms. Most metals' empty p shells aren't projected on, so their neighbours' counts and shares take in part of that weight.", "The empty d shell of Sr is projected on for the shares, and not for the counts.", "The d shell of Sr is wide enough to take in part of the neighbours' states, so its weight at the Fermi level can be too high.", "These states are calculated without spin–orbit coupling, which would split Ir 5d.", "The remaining notes are on the crystal's structure and ground state.", "r²SCAN can give a metal moments that are too large, or that the real one lacks, and can choose the wrong order."], "structure": {"cell": {"a": 4.282, "c": 10.416}, "sites": [["Sr", "2g", 0, 0.5, 0.2536], ["Mn", "1a", 0, 0, 0], ["Ir", "1b", 0.5, 0.5, 0], ["Ir", "2g", 0, 0.5, 0.6224], ["Ge", "1c", 0.5, 0.5, 0.5], ["Ge", "1d", 0, 0, 0.5], ["Ge", "2g", 0, 0.5, 0.8678]], "relaxed_in": "r²SCAN", "starting_structure": "a calculated one from the Alexandria database"}, "values": {"filled_shells": {"Mn 3d": {"electrons_per_atom": 5.6, "centre_eV": -3.05, "lower_mark_eV": -4.4, "upper_mark_eV": -1.1}, "Ir 5d": {"electrons_per_atom": 8.2, "centre_eV": -2.83, "lower_mark_eV": -5.0, "upper_mark_eV": -1.1}, "Ge 4s": {"electrons_per_atom": 1.5, "centre_eV": -9.14, "lower_mark_eV": -10.8, "upper_mark_eV": -4.0}, "Ge 4p": {"electrons_per_atom": 3.0, "centre_eV": -3.53, "lower_mark_eV": -6.0, "upper_mark_eV": -0.7}}, "states_at_the_fermi_level_per_eV_per_atom": 0.56, "mean_states_per_eV_per_atom_in_ranges_from_the_fermi_level": {"−1.5 to 0 eV": 0.54, "−0.3 to 0 eV": 0.57, "0 to 0.3 eV": 0.54, "0 to 1.5 eV": 0.5}, "shares_at_the_fermi_level_percent": {"Ir 5d": 36, "Ge 4p": 29, "Sr 4d": 14, "Mn 3d": 10, "Ge 4s": 3, "the rest": 8}, "states_at_the_fermi_level_per_eV_per_atom_of_its_element": {"Sr 4d": 0.39, "Mn 3d": 0.54, "Ir 5d": 0.66, "Ge 4s": 0.048, "Ge 4p": 0.41}}, "ground_state": {"method": "r²SCAN", "program": "our DFT code", "energy_above_hull_meV_per_atom": 95, "magnetic_order": "antiferromagnetic"}, "notes_on_the_results": {"notes": ["Within 1.5 eV of the Fermi level the density of states, per eV and atom and averaged over about 0.1 eV, is highest (0.61) at −1.30 eV. Within 1.5 eV of the Fermi level it is lowest (0.39) at +0.90 eV."]}, "run_times": {"this_property": ["Our DFT code, r²SCAN single point with density of states, 2 runs (20 atoms, 192 k-points, 900-point k-mesh for the density of states, spin-polarised): 3.4 to 4.1 min each on 16 vCPUs (Intel Xeon).", "Of these, the runs added for the analysis of the shells (methods run: r²SCAN) used 65 vCPU-minutes.", "Of these, the runs added for the analysis of the Fermi level (methods run: r²SCAN) used 54 vCPU-minutes.", "A calculation may also rest on runs that weren't added for it."]}}